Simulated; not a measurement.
{"formula": "Sc3Co", "space_group": "P2_12_12_1", "property": "magnetic ground state among collinear orders", "method": {"name": "r²SCAN", "program": "dft", "known_error": "On metals of V to Ni other than oxides and halides in our tests, it told rightly whether a magnet has a net moment or is an antiferromagnet in 82 of 96, made strong magnets' net moments 14% too large on average, and gave moments to 13 of 22 that have no magnetic order. Its competing phases and elements may have used any of our builds. Put on one zero, their energies agreed within 0.13 meV per atom in nine of ten, but about one magnetic run in fifty ended in another state."}, "notes": ["The moments are spins alone, and a site's is that within a sphere whose radius is about 0.4 of its atom's shortest bond.", "A label such as Sc2 counts that element's sites, in the structure's order.", "r²SCAN puts the magnetic metals Cr, Fe and Co too low in energy beside many of their compounds, so one that has been made can seem unstable, most of all where that element is among its competing phases.", "Plain r²SCAN's moments in the antiferromagnetic metals that we tested were about right where the measured ones are large, but 1 to 2 μB too high where those are about 2 μB or less. Plain r²SCAN also gives moments, small or large, to many metals that have no magnetic order."], "caution": "Some of these results are doubtful; see the notes after them.", "values": {"magnetic_order": "antiferromagnetic", "kind_of_order_is_decided_in_this_method": false, "net_moment_μB_per_formula_unit": 0.0, "site_moments_μB": {"Sc2": [0.04, -0.04], "Co": [0.38, -0.38]}, "list_of_orders": [{"order": "the ground state's order (spins opposed in all of the Co–Co pairs at 4.08 Å)", "energy_meV_per_magnetic_atom": -1.6}, {"order": "no moments", "energy_meV_per_magnetic_atom": 0}]}, "structure": {"cell": {"a": 5.852, "b": 6.361, "c": 8.658}, "sites": [["Sc", "4a", 0.0508, 0.187, 0.0628], ["Sc", "4a", 0.0915, 0.1731, 0.4334], ["Sc", "4a", 0.124, 0.4553, 0.7469], ["Co", "4a", 0.215, 0.8977, 0.2233]], "relaxed_in": "r²SCAN", "starting_structure": "a guess, made by putting other elements into another crystal's structure, and relaxing or resizing it with learned potentials"}, "ground_state": {"method": "r²SCAN", "program": "dft", "energy_above_hull_meV_per_atom": 17}, "notes_on_the_results": {"notes": ["By their coarse meshes of k-points, the list's energies can be several meV off.", "The magnetic order is undecided, since the lowest states are too close to rank with confidence. The values are for one of them. Spins are opposed in all of the Co–Co pairs at 4.08 Å and in all at 4.54 Å. The spins form alternating (101) layers, 2.1 to 2.8 Å apart. Only some starts reach its moments, and DFT often gives such a metal moments that the real one lacks, so this one's may not be real.", "This is the lowest state found from 15 collinear starts. The list's distances and energies, per Co, are from rougher runs with fewer k-points, on the structure relaxed from parallel spins. With the full k-points, and relaxed only where that promised a gain, this state lies 1.6 meV per Co below the state without moments. Relaxing this order promised next to no gain, so its structure is the one to which the parallel start relaxed."]}}